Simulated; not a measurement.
{"title": "Diffusion of Co through ScAl, by Al vacancies", "series": ["Co in intermetallic compounds, on a host atom's site", "Guests in ScAl, on the Al site"], "method": "Plane-wave PAW DFT in our DFT code, in a neutral periodic cell of the ideal crystal, of fixed size, at 0 K, with no zero-point energy or spin–orbit coupling. The learned potential PET-OMat-S 1.0 proposed starting structures, and gives none of the values. r²SCAN relaxed them with quicker settings: a 2×2×2 k-mesh, a smearing of 0.2 eV, coarser grids, larger cores for a host's late metals, and plane waves that fade out around 390 eV. r²SCAN's energies are single points at those structures, on a 5×5×5 mesh (interpolated from a coarser one) with that cutoff at 510 eV and a search for lower electronic and magnetic states, and are extrapolated from a smearing of 0.1 eV to none. PBEsol, RPBE and optB86b-vdW gave single points on the coarse mesh, with spin only where r²SCAN has moments and with those structures stretched to each one's own lattice, and take r²SCAN's correction for the mesh.", "search": "The potential found 11 forms and tried 61 paths between them. r²SCAN then made 13 relaxations, screened the saddles that could matter by single points, and made 10 climbing-image elastic bands, from bent starts. No saddle's vibrations were calculated. The search allows one vacancy, within 6.1 Å of the guest, and at most one host atom on a wrong site, so it leaves out clusters of vacancies. This is diffusion through the perfect lattice, while in a real film grain boundaries are often much faster.", "definitions": "The migration barrier is the highest saddle of the lowest path found on which the guest can travel without end, over the defect's lowest form. The pair has to travel as a whole, so the vacancy must also get round the guest, or leave it and come back. A binding energy is positive where the two attract. The activation energies are the highest saddle over the lone guest on its site, with and without the cost of making the vacancy, and hold at low temperature while few guests are paired. But where a vacancy costs less than the binding energy, most guests on these sites are paired in equilibrium, so the one with equilibrium vacancies counts from the pair, and equals the migration barrier. Clusters aren't allowed for. A guest that prefers another sort of site has to pay that difference too. A removed host atom goes to a reservoir at either of two limits. Each is where the host meets that pure element (hexagonal close-packed Sc; face-centred cubic Al) or, if that comes first, where the other element's vacancies cost nothing. Each method has its own limits, which are named as in r²SCAN. These are outer bounds, which ignore antisites, the host's other compounds and any that the guest would form. A relaxation volume is by how much the defect would swell a free crystal, and directions are on the conventional cell's three axes.", "known_errors": "Against measurements, the main method's activation energies with equilibrium vacancies, taken at a pure element's chemical potential or midway between the two and not at these records' narrower limits, were 51% off on average (2.25 eV, and at worst 101% too high, for Mo in MoSi₂) for 10 cases in TiC, ZrC, NbC, NiAl, MoSi₂, TiSi₂, CoSi₂ and TiN, and 9 were too high. That misses our mark for the values. The other functionals erred alike. The cell's size and the search's limits explain a part. The rest, which wasn't tested, is probably that real samples are off stoichiometry, and diffuse by clusters of defects or along boundaries. So diffusion in a real film may be many decades faster. The barrier wasn't checked apart from the other terms. In tests, a final mesh 1.6 times as dense moved 9 barriers by 0.01 eV on average (0.4% of their size, and 0.03 eV at most), and 21 vacancies' formation energies by 0.03 eV on average (1.4% of their size, and 0.13 eV at most). Cells of twice the size moved 14 barriers by 0.09 eV on average (3.0% of their size, and 0.39 eV at most), and 12 vacancies' formation energies by 0.07 eV on average (2.3% of their size, and 0.29 eV at most). VASP in our DFT code's place moved 7 barriers by 0.01 eV on average (0.3% of their size, and 0.02 eV at most), and 4 vacancies' formation energies by 0.01 eV on average (0.3% of their size, and 0.02 eV at most). The search can miss a lower path or form. Of 53 routes that a test searched again, twice as hard and with other potentials, 4 ended with a saddle or a resting form over 0.1 eV lower, and 2 with one that much higher, by up to 23% of the barrier. Binding energies are less sure in proportion. The denser mesh moved 7 of them by 0.03 eV on average (9% of their size, and 0.06 eV at most), and the larger cells moved 10 by 0.04 eV (10%, and 0.14 eV at most).", "doubts": ["Some of these results are doubtful; see the notes after them."], "host": {"name": "ScAl", "structure": "CsCl type", "space_group": "Pm-3m (221)", "r²SCAN lattice constants, Å": [3.371, 3.371, 3.371], "r²SCAN bulk modulus, GPa": 81, "supercell": "108 sites, at least 14.3 Å from their images", "formation energy, eV per atom": {"r²SCAN": -0.49, "PBEsol": -0.47, "RPBE": -0.43, "optB86b-vdW": -0.48}, "r²SCAN mean Bader charges, e": {"Sc": 1.28, "Al": -1.28}, "r²SCAN chemical potentials, in eV from the pure elements'": {"Sc-rich": {"Sc": 0.0, "Al": -0.98}, "Al-rich": {"Sc": -0.98, "Al": 0.0}}}, "values": {"migration barrier, eV": {"r²SCAN": 2.79, "PBEsol": 2.54, "RPBE": 2.31, "optB86b-vdW": 2.43}, "vacancy's formation energy, eV": {"against pure Al": {"r²SCAN": 1.44, "PBEsol": 1.51, "RPBE": 1.24, "optB86b-vdW": 1.44}, "Sc-rich": {"r²SCAN": 0.45, "PBEsol": 0.58, "RPBE": 0.38, "optB86b-vdW": 0.49}, "Al-rich": {"r²SCAN": 1.44, "PBEsol": 1.51, "RPBE": 1.24, "optB86b-vdW": 1.44}}, "activation energy with equilibrium vacancies, eV": {"Sc-rich": {"r²SCAN": 3.29, "PBEsol": 2.96, "RPBE": 2.65, "optB86b-vdW": 2.81}, "Al-rich": {"r²SCAN": 4.28, "PBEsol": 3.89, "RPBE": 3.51, "optB86b-vdW": 3.76}}, "binding energy of the lowest pair, eV": {"r²SCAN": -0.05, "PBEsol": 0.16, "RPBE": 0.04, "optB86b-vdW": 0.12}, "activation energy at a fixed concentration of vacancies, eV": {"r²SCAN": 2.84, "PBEsol": 2.38, "RPBE": 2.27, "optB86b-vdW": 2.32}, "r²SCAN binding energy of a pair 5.84 Å apart, eV": -0.11, "the path's highest hop that moves the guest": {"in which": "an atom of Sc moves 1.68 Å and the guest moves 1.04 Å", "its top over the lowest pair, eV": {"r²SCAN": 2.37, "PBEsol": 2.17, "RPBE": 2.06, "optB86b-vdW": 2.16}}, "directions": "That barrier is for travel in all three dimensions.", "agreement": "r²SCAN, PBEsol, RPBE and optB86b-vdW put the migration barrier from 2.31 to 2.79 eV, a spread of 17% of r²SCAN's value."}, "rates": {"about": "Each is log₁₀ of a rate in s⁻¹, as ν exp(−E/kT) with that functional's energy. ν is 6.6 THz, the frequency in a sine-shaped well of the limiting hop's r²SCAN height, length and mass. That leaves out the entropy and the number of equivalent hops, which can add two or more decades, and an error of 0.1 eV is 0.75 decades at 400 °C.", "one pair's passages over the highest saddle": {"100 °C": {"r²SCAN": -24.9, "PBEsol": -21.5, "RPBE": -18.4, "optB86b-vdW": -20.0}, "400 °C": {"r²SCAN": -8.1, "PBEsol": -6.2, "RPBE": -4.5, "optB86b-vdW": -5.4}, "800 °C": {"r²SCAN": -0.3, "PBEsol": 0.9, "RPBE": 2.0, "optB86b-vdW": 1.4}}}, "the lowest form, in r²SCAN": {"form": "The guest is on a site of Al, 0.1 Å from its centre. Empty site: Al (3.5 Å from the guest).", "guest's nearest atoms' distances, Å": {"Sc": [2.78, 2.78, 2.78, 2.78, 2.87, 2.87, 2.88, 2.88], "Al": [3.21, 3.37, 3.37, 3.37, 3.37]}, "guest's Bader charge, e": -1.69, "guest's Bader volume, Å³": 25.4, "guest's moment, μB": 1.56, "relaxation volume, Å³": -9.7, "atoms around the guest (x y z from it, Å)": "Sc -1.65 1.52 1.65; Sc -1.65 1.52 -1.65; Sc 1.65 1.52 1.65; Sc 1.65 1.52 -1.65; Sc -1.58 -1.81 1.58; Sc 1.58 -1.81 1.58; Sc -1.58 -1.81 -1.58; Sc 1.58 -1.81 -1.58; Al 0.00 3.21 0.00; Al -3.36 -0.13 0.00; Al 3.36 -0.13 0.00; Al 0.00 -0.13 3.36; Al 0.00 -0.13 -3.37"}, "the highest saddle, in r²SCAN": {"on a hop in which": "an atom of Al moves 3.39 Å", "that atom's nearest atoms' distances, Å": {"Sc": [2.65, 2.65, 2.65, 2.65]}, "guest's nearest atoms' distances, Å": {"Sc": [2.77, 2.77, 2.79, 2.79, 2.88, 2.88, 2.91, 2.91], "Al": [3.14, 3.34, 3.35, 3.42, 3.43]}, "guest's Bader charge, e": -1.56, "guest's Bader volume, Å³": 24.3, "guest's moment, μB": 1.64, "relaxation volume, Å³": 2.9, "atoms around the guest (x y z from it, Å)": "Sc -1.70 -1.62 -1.47; Sc -1.70 1.62 -1.47; Sc 1.62 -1.71 -1.50; Sc 1.62 1.71 -1.50; Sc -1.49 1.58 1.89; Sc -1.50 -1.58 1.89; Sc 1.64 -1.76 1.63; Sc 1.65 1.77 1.62; Al -0.01 0.00 -3.14; Al 3.34 0.00 0.08; Al -3.33 0.00 0.30; Al -0.12 -3.42 0.13; Al -0.12 3.42 0.12"}, "path": {"about": "Energies here are r²SCAN's with the quicker settings, over form A, which is the lowest with the final ones. These hops can be repeated without end, and each round advances the guest by 1.95 Å along [1 1 1] on average.", "forms": {"A": {"energy, eV": 0.0, "form": "The guest is on a site of Al, 0.1 Å from its centre. Empty site: Al (3.5 Å from the guest)."}, "B": {"energy, eV": 0.07, "form": "The guest is on a site of Al, 0.01 Å from its centre. Empty site: Al (4.8 Å from the guest)."}, "C": {"energy, eV": 2.12, "form": "The guest is on a site of Sc, 0.12 Å from its centre. Empty or shared site: Al (2.8 Å from the guest). An atom of Sc (2.7 Å from the guest) stands on a site of Al."}, "D": {"energy, eV": 1.97, "form": "The guest lies off the sites, 0.98 Å from the nearest. Empty or shared sites: Sc (1.0 Å from the guest), Al (3.8 Å from the guest), Al (3.8 Å from the guest). An atom of Sc lies off the sites, 2.46 Å from the guest."}}, "hops": [{"from": "A", "to": "B", "in which": "an atom of Al moves 3.39 Å", "top, eV": 2.75}, {"from": "B", "to": "A", "in which": "an atom of Al moves 3.39 Å", "top, eV": 2.75}, {"from": "A", "to": "C", "in which": "the guest moves 2.87 Å and an atom of Sc moves 2.51 Å", "top, eV": 2.15}, {"from": "C", "to": "D", "in which": "an atom of Sc moves 1.68 Å and the guest moves 1.04 Å", "top, eV": 2.3}, {"from": "D", "to": "C", "in which": "an atom of Sc moves 1.68 Å and the guest moves 1.04 Å", "top, eV": 2.3}, {"from": "C", "to": "A", "in which": "the guest moves 2.87 Å and an atom of Sc moves 2.51 Å", "top, eV": 2.15}]}, "notes_on_the_results": {"doubts": ["With the highest saddle the whole cell distorts (its far half by 0.10 Å), so that energy may depend much on the cell's size.", "A host atom's hop limits the path, and atoms can take wrong sites well under its top. Cycles with two host atoms on wrong sites weren't tried, so the barrier is an upper bound."]}, "run_times": ["r²SCAN relaxation of the perfect supercell, in our DFT code (108 atoms): 83 s on 16 vCPUs (AMD EPYC).", "r²SCAN single points at the full cutoff, on the fine mesh with a search for lower electronic states, and on the coarse mesh, in our DFT code, 8 runs (107 to 108 atoms): 32 to 86 s each on one H100.", "single points in PBEsol, RPBE, optB86b-vdW, in our DFT code, 4 runs (107 to 108 atoms): 12 to 149 s each on one H100.", "relaxations of a reference crystal or molecule in each functional, in our DFT code, 8 runs (1 to 2 atoms): 6 to 29 s each on 8 vCPUs (AMD EPYC, AMD EPYC 9755, Intel Xeon).", "a search for forms and paths with the learned potential PET-OMat-S 1.0, which only proposes structures (107 atoms): 458 s on 8 vCPUs (AMD EPYC).", "a stretch of the search for the lowest path, which is many r²SCAN relaxations and elastic bands, in our DFT code (107 atoms): 1,069 s on one H100.", "a search for single sites' forms with the learned potential PET-OMat-S 1.0, which only proposes structures, 2 runs (107 to 108 atoms): 60 to 127 s each on 4 vCPUs (AMD EPYC, Intel Xeon).", "r²SCAN relaxations of one site, in our DFT code, 2 runs (107 to 108 atoms): 117 to 423 s each on 8 vCPUs (AMD EPYC, AMD EPYC 9755)."]}